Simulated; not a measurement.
{"formula": "KNiBr3", "space_group": "Pnma", "property": "Bader charges", "method": {"name": "r²SCAN+U+rVV10 (U = 2.4 eV on Ni), with Bader's analysis of the density", "program": "our DFT code", "known_error": "In our tests on over 100 crystals, our DFT code's and VASP's mean charges of an element differed by 0.01 e in the median, and by about 0.3 e at most, in perchlorates, where our DFT code's match a calculation with all the electrons."}, "notes": ["Sites are numbered by element in the order of the structure's list, and are given only where an element's atoms differ by 0.05 e or more.", "A Bader charge is not an oxidation state: in a salt it's usually smaller, and in an alloy it also counts how the atoms share the space.", "Our own script averages the atoms' charges, and gives any maximum of the density on a bond between two like atoms of a non-metal or metalloid to those atoms.", "The remaining notes are on the crystal's structure and ground state.", "In our tests on five chlorides and bromides, the gap in r²SCAN with a U was up to 1.5 eV too narrow.", "r²SCAN+U+rVV10 can choose the wrong magnetic order, or give one to a crystal that really has none."], "structure": {"cell": {"a": 9.067, "b": 3.865, "c": 14.814}, "sites": [["K", "4c", 0.0629, 0.25, 0.1733], ["Ni", "4c", 0.3427, 0.25, 0.9468], ["Br", "4c", 0.2252, 0.25, 0.7949], ["Br", "4c", 0.3237, 0.25, 0.5032], ["Br", "4c", 0.4775, 0.25, 0.0994]], "relaxed_in": "r²SCAN+U+rVV10 (U = 2.4 eV on Ni)", "starting_structure": "a guess, made by putting other elements into another crystal's structure, and relaxing or resizing it with learned potentials"}, "values": {"mean_charges_e": {"K": 0.84, "Ni": 1.03, "Br": -0.62}, "charges_of_unlike_sites_e": {"Br1": -0.69, "Br2": -0.63, "Br3": -0.55}, "mean_basin_volumes_Å3": {"K": 20.4, "Ni": 11.4, "Br": 32.7}}, "ground_state": {"method": "r²SCAN+U+rVV10", "program": "our DFT code", "energy_above_hull_meV_per_atom": 4, "magnetic_order": "antiferromagnetic"}, "run_times": {"this_property": ["Our DFT code, r²SCAN+U+rVV10 single point with Bader charges (40 atoms, 40 k-points, spin-polarised): 6.7 min on 16 vCPUs (Intel Xeon)."]}}